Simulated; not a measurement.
{"formula": "TiNb4", "space_group": "Fmmm", "property": "surface energy and work function", "of": {"face": "(0 0 1)", "terminations": ["Ti, with Nb at 2.35 Å beneath it as cut", "Nb, with Nb at 2.39 Å, Nb at 4.79 Å and Nb at 7.18 Å beneath it as cut"]}, "method": {"name": "r²SCAN on a slab", "program": "dft", "known_error": "In our r²SCAN tests on four faces of Fe and Ni, work functions were 0.25 to 1.0 eV too low, and Fe's mean surface energy matched measurement; other magnets' are untested."}, "notes": ["The slab was started in the crystal's magnetic order, and no other was tried at the face.", "The surface stress is rough: in our test on one face of a metal, it went from 0.8 to 1.9 N/m with the mesh and the thickness.", "The moments are sizes, for each element's outermost atoms, however deep those lie. Each is within a sphere whose radius is about 0.4 of its atom's shortest bond, so a change in that bond at the face changes the value by that alone.", "The cut breaks 53.2 Ti–Nb (2.88 to 3.27 Å) bonds per nm², for the two new faces together.", "The slab's two sides differ, so its energy and stress are their means, and any pair of numbers is in the order of the terminations.", "The slab is bare and stoichiometric. A learned potential (PET-OMat) chose its cut and starting positions, from which r²SCAN relaxed it, with its middle held. A reconstruction may have been missed, and no other thickness was tried.", "The remaining notes are on the crystal's structure and ground state.", "r²SCAN can give a metal moments that are too large, or that the real one lacks, and can choose the wrong order."], "caution": "The crystal's structure or ground state is in some doubt; see the notes after the results.", "values": {"mean_surface_energy_J_per_m2": 2.07, "work_function_eV": [4.22, 4.59], "mean_tensile_surface_stress_averaged_over_directions_N_per_m": 0.9, "outer_atoms_move_out_from_slab_middle_A": [{"Ti": -0.12}, {"Nb": -0.11}], "moment_within_spheres_of_topmost_atoms_μB": [{"Ti": 0.86}, {"Ti": 0.86}], "their_moment_within_spheres_in_the_crystal_μB": [{"Ti": 0.6}, {"Ti": 0.6}]}, "structure": {"cell": {"a": 3.314, "b": 4.542, "c": 23.775}, "sites": [["Ti", "4a", 0, 0, 0], ["Nb", "8i", 0, 0, 0.1996], ["Nb", "8i", 0, 0, 0.401]], "relaxed_in": "r²SCAN", "starting_structure": "a calculated one, made by putting other elements into a structure from the Materials Project or the Crystallography Open Database and relaxing it with the learned potential PET-OMat", "slab": {"atoms": 10, "thickness_A": 11.9, "surface_cell": {"a": 2.76, "b": 5.54, "gamma": 79.5}}}, "ground_state": {"method": "r²SCAN", "program": "dft", "energy_above_hull_meV_per_atom": 16, "magnetic_order": "antiferromagnetic"}, "notes_on_the_results": {"notes": ["The remaining notes are on the crystal's structure and ground state.", "In its magnetic order, a distortion strains the crystal by up to 2.0%, which is averaged out in the structure that is given."]}, "run_times": {"this_property": ["The learned potential PET-OMat, first guess at the structure, which DFT may not use (10 atoms): 8 s on 4 vCPUs (AMD EPYC).", "The learned potential PET-OMat, screening and relaxations of candidate slabs, 3 runs (at most 96 atoms): from 46 s (1 face) to 99 s (14 faces) on 16 vCPUs (AMD EPYC), summing to 3.2 min.", "r²SCAN relaxation in a fixed cell, 4 runs (spin-polarised, cell with vacuum): from 57 s (10 atoms, 98 k-points, 7 steps) to 21 min (40 atoms, 28 k-points, 6 steps) on 16 vCPUs (Intel Xeon), summing to 35 min.", "r²SCAN single point, 8 runs (spin-polarised): from 70 s (10 atoms, 1,200 k-points) to 10 min (30 atoms, 100 k-points, cell with vacuum) on 16 vCPUs (Intel Xeon), summing to 32 min.", "Together these used 19 vCPU-hours.", "These runs were for 4 cuts of its faces together."]}}